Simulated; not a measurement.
{"formula": "TaCrSi2", "space_group": "Pbam", "property": "Bader charges", "method": {"name": "r²SCAN, with Bader's analysis of the density", "program": "our DFT code", "known_error": "In our tests on over 100 crystals, our DFT code's and VASP's mean charges of an element differed by 0.01 e in the median, and by about 0.3 e at most, in perchlorates, where our DFT code's match a calculation with all the electrons."}, "notes": ["Sites are numbered by element in the order of the structure's list, and are given only where an element's atoms differ by 0.05 e or more.", "A Bader charge is not an oxidation state: in a salt it's usually smaller, and in an alloy it also counts how the atoms share the space.", "Our own script averages the atoms' charges, and gives any maximum of the density on a bond between two like atoms of a non-metal or metalloid to those atoms.", "Electrons between the atoms, as in an electride, count as an atom's unless the density has a maximum there.", "The values leave out spin–orbit coupling.", "The remaining notes are on the crystal's structure and ground state.", "r²SCAN puts the magnetic metals Cr, Fe and Co too low in energy beside many of their compounds, so one that has been made can seem unstable, most of all where that element is among its competing phases.", "r²SCAN can give a metal moments that are too large, or that the real one lacks, and can choose the wrong order."], "values": {"mean_charges_e": {"Ta": 1.1, "Cr": 0.3, "Si": -0.7}, "charges_of_unlike_sites_e": {"Cr1": 0.36, "Cr2": 0.27, "Si1": -1.05, "Si2": -1.04, "Si3": -0.49, "Si4": -0.36, "Si5": -0.63}, "mean_basin_volumes_Å3": {"Ta": 14.0, "Cr": 10.4, "Si": 15.0}}, "structure": {"cell": {"a": 8.808, "b": 9.504, "c": 7.803}, "sites": [["Ta", "4g", 0.171, 0.1797, 0], ["Ta", "8i", 0.1701, 0.4551, 0.239], ["Cr", "4e", 0, 0, 0.2455], ["Cr", "8i", 0.0809, 0.7519, 0.2506], ["Si", "4g", 0.0378, 0.6219, 0], ["Si", "4g", 0.1261, 0.8951, 0], ["Si", "4h", 0.035, 0.622, 0.5], ["Si", "4h", 0.129, 0.9064, 0.5], ["Si", "8i", 0.172, 0.1833, 0.3489]], "relaxed_in": "r²SCAN", "starting_structure": "a calculated one from the Alexandria database"}, "ground_state": {"method": "r²SCAN", "program": "our DFT code", "energy_above_hull_meV_per_atom": 59, "magnetic_order": "antiferromagnetic"}, "run_times": {"this_property": ["Our DFT code, r²SCAN single point with Bader charges (96 atoms, 80 k-points, spin-polarised): 13 min on 16 vCPUs (Intel Xeon)."]}}